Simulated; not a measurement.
{"formula": "CoAsS", "space_group": "P2_13", "property": "infrared spectrum", "method": {"name": "r²SCAN, from the harmonic vibrations at Γ and the Born charges", "program": "dft", "known_error": "In our tests of r²SCAN on 200 measured infrared and Raman lines of 41 crystals, half of the frequencies were within 1.6% and nine in ten within 7%, soft ones worst, but no intensity was compared with a measurement."}, "notes": ["By symmetry, the optical modes are 3A + 3E, seen in Raman spectra alone; and 8T, seen in both Raman and infrared spectra.", "Only a few kinds of bond are examined in naming a mode's motion, so it may also stretch others.", "The lines are at their harmonic, transverse frequencies. Stability away from Γ wasn't calculated. Intensities are areas, averaged over directions and for a mole of the formula as it's written. A relative one has the largest as 100, and is null where symmetry forbids the line. Only the main shares of the kinetic energy are given.", "The remaining notes are on the crystal's structure and ground state.", "A real form can lie above another if it is made at high pressure or temperature. DFT can also misrank two forms, as r²SCAN puts rutile above anatase, and hcp Co above bcc.", "The gap in r²SCAN is typically 20 to 30% too narrow, by our tests."], "caution": "Some of these results are doubtful; see the notes after them.", "structure": {"cell": {"a": 5.561}, "sites": [["Co", "4a", 0.0065, 0.0065, 0.0065], ["As", "4a", 0.3798, 0.3798, 0.3798], ["S", "4a", 0.6176, 0.6176, 0.6176]], "relaxed_in": "r²SCAN", "starting_structure": "a calculated one from the Materials Project"}, "values": {"infrared_active_lines": 8, "strongest_line_cm-1": 357, "its_intensity_km_per_mol": 390, "total_intensity_km_per_mol": 918, "highest_polar_longitudinal_frequency_cm-1": 400, "lines": [{"frequency_cm-1": 166, "symmetry": "T", "relative_intensity": 3, "raman_active": true, "kinetic_energy": "As 58%, Co 29%"}, {"frequency_cm-1": 166, "symmetry": "A", "relative_intensity": null, "raman_active": true, "kinetic_energy": "As 67%, Co 21%"}, {"frequency_cm-1": 179, "symmetry": "E", "relative_intensity": null, "raman_active": true, "kinetic_energy": "As 69%, Co 27%"}, {"frequency_cm-1": 225, "symmetry": "T", "relative_intensity": 0, "raman_active": true, "kinetic_energy": "As 94%"}, {"frequency_cm-1": 261, "symmetry": "A", "relative_intensity": null, "raman_active": true, "kinetic_energy": "Co 75%, As 25%"}, {"frequency_cm-1": 261, "symmetry": "T", "relative_intensity": 39, "raman_active": true, "kinetic_energy": "Co 79%"}, {"frequency_cm-1": 262, "symmetry": "E", "relative_intensity": null, "raman_active": true, "kinetic_energy": "Co 40%, S 33%, As 27%"}, {"frequency_cm-1": 274, "symmetry": "T", "relative_intensity": 90, "raman_active": true, "kinetic_energy": "As 48%, Co 28%, S 24%"}, {"frequency_cm-1": 292, "symmetry": "T", "relative_intensity": 0, "raman_active": true, "kinetic_energy": "Co 72%, As 25%"}, {"frequency_cm-1": 332, "symmetry": "E", "relative_intensity": null, "raman_active": true, "kinetic_energy": "S 63%, Co 34%", "motion": "stretches Co–S"}, {"frequency_cm-1": 341, "symmetry": "T", "relative_intensity": 0, "raman_active": true, "kinetic_energy": "S 93%", "motion": "stretches Co–S"}, {"frequency_cm-1": 357, "symmetry": "T", "relative_intensity": 100, "raman_active": true, "kinetic_energy": "S 55%, Co 42%", "motion": "stretches Co–S"}, {"frequency_cm-1": 370, "symmetry": "A", "relative_intensity": null, "raman_active": true, "kinetic_energy": "S 88%", "motion": "stretches As–S"}, {"frequency_cm-1": 400, "symmetry": "T", "relative_intensity": 2, "raman_active": true, "kinetic_energy": "S 83%", "motion": "stretches As–S"}]}, "ground_state": {"method": "r²SCAN", "program": "dft", "energy_above_hull_meV_per_atom": 12, "magnetic_order": "none"}, "notes_on_the_results": {"notes": ["The second strongest line, at 274 cm⁻¹, is 90% as strong as the strongest, so a small error could make them change places.", "The Born charges, as means over directions and each element's atoms, are −3.25 for Co, 2.89 for As and 0.36 for S. A line's dipole needn't follow from the mean Born charges, since their principal values run from −4.33 to −2.71 for Co. A flat surface's strongest phonon polariton, at which the permittivity is −1, lies at 370 cm⁻¹.", "The remaining notes are on the crystal's structure and ground state.", "The crystal lies 12 meV per atom above another structure of this formula, one from the Materials Project in space group Pmn2_1."]}, "run_times": {"this_property": ["r²SCAN DFPT Γ-point phonons, permittivity and Born charges with their ground state (12 atoms, 128 k-points, further k-points of its own for the field's response): 57 s on 16 vCPUs (Intel Xeon)."]}}